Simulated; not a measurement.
{"formula": "Y3ZrP4", "space_group": "Cmmm", "property": "plasma frequency and Fermi velocity", "method": {"name": "r²SCAN", "program": "The DFT code and BoltzTraP2 26.3.1", "known_error": "In our tests on 28 metals, its plasma frequencies missed the measured ones by 13% in the median and were mostly too high, most of all in the magnets Fe and FeSn, at 1.7 and 2.6 times the measured."}, "notes": ["BoltzTraP2 interpolated the bands from 504 irreducible k-points. The sums over the Fermi surface are at 300 K, without spin–orbit coupling. The plasma frequency is Drude's, unscreened. All electrons are taken to have one mean free path λ, which isn't calculated. Correlations that make electrons heavier are left out."], "values": {"plasma_frequency_eV": 4.05, "rms_fermi_velocity_1e5_m_per_s": 8.05, "resistivity_times_mean_free_path_1e-16_ohm_m2": 24.3, "lowest_plasma_frequency_eV": 3.98, "highest_plasma_frequency_eV": 4.13, "resistivity_times_mean_free_path_along_best_axis_1e-16_ohm_m2": 23.6, "resistivity_times_mean_free_path_along_worst_axis_1e-16_ohm_m2": 24.7}, "structure": {"cell": {"a": 7.9, "b": 11.123, "c": 3.928}, "sites": [["Y", "2a", 0, 0, 0], ["Y", "4f", 0.25, 0.25, 0.5], ["Zr", "2b", 0.5, 0, 0], ["P", "4h", 0.2612, 0, 0.5], ["P", "4i", 0, 0.2562, 0]], "relaxed_in": "r²SCAN", "starting_structure": "a calculated one from the Alexandria database"}, "ground_state": {"method": "r²SCAN", "program": "dft", "energy_above_hull_meV_per_atom": 12, "magnetic_order": "none"}, "notes_on_the_results": {"notes": ["The plasma frequency is 4.13 eV along c, 4.06 along b and 3.98 along a, with a root mean square of 4.05. On their own k-mesh, these sums have 0.21 states per eV and atom at the Fermi level.", "The resistivity times λ is 23.6 × 10⁻¹⁶ Ω m² along c, 24.5 along a and 24.7 along b, with a harmonic mean of 24.3."]}, "run_times": {"this_property": ["r²SCAN single point with band energies (8 atoms, 250 k-points, bands at 80 k-points): 15 s on 4 vCPUs (AMD EPYC).", "r²SCAN single point with band energies, 4 runs (8 atoms, 250 k-points): from 7 s (bands at 198 k-points) to 12 s (bands at 504 k-points) on 16 vCPUs (AMD EPYC), summing to 35 s.", "BoltzTraP2, band interpolation and Boltzmann transport, 3 runs (8 atoms, 4 bands): from 4 s (198 irreducible k-points) to 5 s (80 irreducible k-points) on 4 vCPUs, summing to 13 s.", "Together these used 11 vCPU-minutes."]}}